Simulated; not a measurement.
{"formula": "SnO", "space_group": "Pca2_1", "property": "spin–orbit splittings at the band edges", "method": {"name": "r²SCAN with spin–orbit coupling", "program": "our DFT code", "known_error": "In our tests on 11 semiconductors with no atom heavier than tellurium, r²SCAN's split-off energies were typically 5% under the measured ones (in Carrier and Wei, arXiv:cond-mat/0403409), while its gaps are usually too narrow, and its spin splittings have had only one test against measurement (Sakano et al., arXiv:1205.3005)."}, "notes": ["The bands, and so the gap, were made self-consistent with spin–orbit coupling, with no atom moved.", "Coordinates of k are in the reciprocal axes of the conventional cell.", "The remaining notes are on the crystal's structure and ground state.", "The gap in r²SCAN+rVV10 is typically 20 to 30% too narrow, by our tests."], "caution": "The crystal's structure or ground state is in some doubt; see the notes after the results.", "values": {"r²SCAN_gap_without_the_coupling_eV": 1.91, "r²SCAN_gap_with_the_coupling_eV": 1.86, "valence_top_at": "near k = (0.17, 0, 0)", "conduction_bottom_at": "near k = (0.4, 0.49, 0.35)", "valence_spin_splitting_meV": 15, "conduction_spin_splitting_meV": 66}, "measured": ["Measured on SnO (P4/nmm): band gap 0.7 eV."], "structure": {"cell": {"a": 5.343, "b": 5.617, "c": 5.07}, "sites": [["Sn", "4a", 0.0211, 0.2296, 0], ["O", "4a", 0.1267, 0.1008, 0.3729]], "relaxed_in": "r²SCAN+rVV10", "starting_structure": "a calculated one from the Alexandria database"}, "ground_state": {"method": "r²SCAN+rVV10", "program": "our DFT code", "energy_above_hull_meV_per_atom": 59, "magnetic_order": "none"}, "repeats": [{"of": "a study of the band edges with spin–orbit coupling", "report": ["VASP calculated the crystal again in r²SCAN with spin–orbit coupling, self-consistently and with no atom moved. VASP's levels were taken at the k-points of our DFT code's edges. The bands without the coupling are our DFT code's, and so is the finding of which levels have opposed spins.", "Band gap with the coupling: 1.86 eV, indirect, from a point near k = (0.17, 0, 0) to a point near k = (0.4, 0.49, 0.35). Here k is in the reciprocal axes of the conventional cell.", "Without the coupling, neither edge is a threefold level that lies clear of the other bands, so no split-off energy is given.", "Spins at the valence edge: the band's two branches lie 14 meV apart. The edge lies 0.196 Å⁻¹ from Γ, where time reversal makes them meet, and 70 meV higher than the band there. That is more than the splitting, so the edge has been moved by something else, and no linear coefficient describes it. Close to Γ the band's branches part by 2αk, with α of 0.05 eV Å along [1 0 0] and next to nothing across it, which doesn't count as the edge's.", "Spins at the conduction edge: the band's two branches lie 64 meV apart. The edge is a valley away from the k-points at which time reversal makes them meet, so it has no linear coefficient."]}], "notes_on_the_results": {"notes": ["Without the coupling, neither edge is a threefold level that lies clear of the other bands, so no split-off energy is given.", "Spins at the valence edge: the band's two branches lie 15 meV apart. The edge lies 0.196 Å⁻¹ from Γ, where time reversal makes them meet, and 71 meV higher than the band there. That is more than the splitting, so the edge has been moved by something else, and no linear coefficient describes it. Close to Γ the band's branches part by 2αk, with α of 0.06 eV Å along [1 0 0] and next to nothing across it, which doesn't count as the edge's.", "Spins at the conduction edge: the band's two branches lie 66 meV apart, with their spins along [0 1 0]. The edge is a valley away from the k-points at which time reversal makes them meet, so it has no linear coefficient.", "The remaining notes are on the crystal's structure and ground state.", "Another structure of this formula, a measured one (COD 1100021) in space group P4/nmm, lies 20 meV per atom below the crystal."]}, "run_times": {"this_property": ["Our DFT code, r²SCAN single point, 2 runs (8 atoms): 7 s (54 k-points) and 14 s (250 k-points) on 4 vCPUs (AMD EPYC).", "Our DFT code, r²SCAN single point with band energies, 4 runs (8 atoms, 54 k-points): from 6 s (bands at 10 k-points) to 19 s (bands at 96 k-points) on 4 vCPUs (AMD EPYC), summing to 48 s.", "Our DFT code, r²SCAN+SOC single point with band energies (8 atoms, 54 k-points, with a search for the band edges over many further k-points): 23 s on 16 vCPUs (AMD EPYC).", "Together these used 11 vCPU-minutes."]}}